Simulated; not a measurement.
{"formula": "C11H10N2O5S", "space_group": "P-1", "property": "spin–orbit splittings at the band edges", "method": {"name": "r²SCAN with spin–orbit coupling", "program": "dft", "known_error": "In our tests on 11 semiconductors with no atom heavier than tellurium, r²SCAN's split-off energies were typically 5% under the measured ones (in Carrier and Wei, arXiv:cond-mat/0403409), while its gaps are usually too narrow, and its spin splittings have had only one test against measurement (Sakano et al., arXiv:1205.3005)."}, "notes": ["The bands, and so the gap, were made self-consistent with spin–orbit coupling, with no atom moved.", "The crystal has an inversion, which with time reversal keeps every level twofold, so no band's spins are split.", "Coordinates of k are in the reciprocal axes of the conventional cell.", "The remaining notes are on the crystal's structure and ground state.", "In a crystal of molecules, the gap in r²SCAN+rVV10 was typically 35 to 45% narrower than by G₀W₀ in our tests."], "values": {"r²SCAN_gap_without_the_coupling_eV": 4.41, "r²SCAN_gap_with_the_coupling_eV": 4.41, "valence_top_at": "zone-boundary point k = (0.5, 0, 0)", "conduction_bottom_at": "zone-boundary point k = (0, 0.5, 0.5)", "valence_spin_splitting_meV": 0, "valence_spin_splitting_coefficient_α_eV_Å": 0, "conduction_spin_splitting_meV": 0, "conduction_spin_splitting_coefficient_α_eV_Å": 0}, "structure": {"cell": {"a": 6.715, "b": 9.421, "c": 9.528, "alpha": 80.79, "beta": 73.76, "gamma": 87.8}, "sites": [["C", "2i", 0.0118, 0.4024, 0.2049], ["C", "2i", 0.0123, 0.742, 0.8377], ["C", "2i", 0.0722, 0.6719, 0.2769], ["C", "2i", 0.0942, 0.414, 0.6362], ["C", "2i", 0.1008, 0.9361, 0.6463], ["C", "2i", 0.1223, 0.5461, 0.6741], ["C", "2i", 0.1711, 0.1526, 0.1733], ["C", "2i", 0.1763, 0.4916, 0.1183], ["C", "2i", 0.2067, 0.6249, 0.1533], ["C", "2i", 0.2536, 0.0889, 0.0314], ["C", "2i", 0.4127, 0.1608, 0.7764], ["H", "2i", 0.0377, 0.7283, 0.9473], ["H", "2i", 0.0956, 0.7766, 0.3035], ["H", "2i", 0.2018, 0.9983, 0.5485], ["H", "2i", 0.2028, 0.3801, 0.5401], ["H", "2i", 0.2814, 0.455, 0.0221], ["H", "2i", 0.3, 0.2119, 0.1861], ["H", "2i", 0.2854, 0.1222, 0.7426], ["H", "2i", 0.3337, 0.693, 0.0835], ["H", "2i", 0.4748, 0.2608, 0.7066], ["H", "2i", 0.466, 0.9198, 0.2275], ["O", "2i", 0.2465, 0.9645, 0.0168], ["O", "2i", 0.2957, 0.6274, 0.5804], ["O", "2i", 0.3352, 0.1963, 0.9233], ["O", "2i", 0.4529, 0.6539, 0.7789], ["O", "2i", 0.4696, 0.1737, 0.4567], ["N", "2i", 0.0928, 0.0446, 0.3036], ["N", "2i", 0.1859, 0.8267, 0.7298], ["S", "2i", 0.3899, 0.7352, 0.6592]], "relaxed_in": "r²SCAN+rVV10", "starting_structure": "a measured one from the Crystallography Open Database"}, "ground_state": {"method": "r²SCAN+rVV10", "program": "dft", "energy_above_hull_meV_per_atom": 301, "magnetic_order": "none"}, "notes_on_the_results": {"notes": ["Without the coupling, neither edge is a threefold level that lies clear of the other bands, so no split-off energy is given."]}, "run_times": {"this_property": ["r²SCAN single point, 2 runs (58 atoms): 12 s (24 k-points) and 26 s (80 k-points) on 16 vCPUs (Intel Xeon).", "r²SCAN single point with band energies, 3 runs (58 atoms, 24 k-points): from 15 s (bands at 15 k-points) to 44 s (bands at 53 k-points) on 16 vCPUs (Intel Xeon), summing to 95 s.", "r²SCAN+SOC single point with band energies (58 atoms, 24 k-points, with a search for the band edges over many further k-points): 34 s on 16 vCPUs (Intel Xeon).", "Together these used 45 vCPU-minutes."]}}